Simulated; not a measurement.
{"formula": "NaSc(SeO3)2", "space_group": "Pnma", "property": "relaxed structure and ground state", "method": {"name": "r²SCAN+rVV10", "program": "dft", "in_general": "The crystal is relaxed with density functional theory in a plane-wave PAW code, using r²SCAN+rVV10, with spin. That is r²SCAN, a meta-GGA functional, with the nonlocal rVV10 term for dispersion forces. DFT starts from a learned potential's guess (PET-MAD or PET-OMat) where that lies near the starting structure, and from the starting structure too where the guess goes far. A few collinear magnetic orders are tried wherever a moment survives, and the relaxation keeps the starting symmetry unless such an order lowers it. All this is at 0 K, for perfectly ordered crystals, without zero-point energy, spin–orbit coupling or a Hubbard U."}, "structure": {"cell": {"a": 12.641, "b": 5.48, "c": 8.083}, "sites": [["Na", "4c", 0.1101, 0.25, 0.0107], ["Sc", "4c", 0.4032, 0.25, 0.202], ["Se", "4c", 0.2071, 0.25, 0.4947], ["Se", "4c", 0.4266, 0.25, 0.7823], ["O", "4c", 0.3369, 0.25, 0.4399], ["O", "4c", 0.4781, 0.25, 0.9756], ["O", "8d", 0.0066, 0.5125, 0.1947], ["O", "8d", 0.2095, 0.0075, 0.6258]], "relaxed_in": "r²SCAN+rVV10", "starting_structure": "a measured one from the Crystallography Open Database", "before_relaxation": {"space_group": "Pnma", "cell": {"a": 12.807, "b": 5.465, "c": 8.141}, "sites": [["Na", "4c", 0.1139, 0.25, 0.0119], ["Sc", "4c", 0.4001, 0.25, 0.1999], ["Se", "4c", 0.2076, 0.25, 0.4948], ["Se", "4c", 0.4312, 0.25, 0.7818], ["O", "4c", 0.3338, 0.25, 0.4359], ["O", "4c", 0.4751, 0.25, 0.9762], ["O", "8d", 0.0029, 0.5123, 0.1993], ["O", "8d", 0.2102, 0.0089, 0.6233]]}}, "values": {"volume_Å3_per_atom": 14.0, "density_g_per_cm3": 3.82, "formation_energy_eV_per_atom": -1.905, "cohesive_energy_eV_per_atom": 4.69, "band_gap_eV": 4.26, "least_direct_gap_eV": 4.33, "magnetic_order": "none"}, "measured": ["Measured at 298 K: a = 12.807 Å, b = 5.465 Å and c = 8.141 Å (Song and Ok, Inorganic Chemistry, 2015; COD 4342919). The relaxed volume is 1.7% smaller. In the measured cell, the relaxed fractional coordinates put every atom within 0.06 Å of its measured place."], "notes_on_the_results": {"notes": ["Relaxed NaSc(SeO₃)₂: space group Pnma, 40 atoms in the primitive cell, 14.00 Å³ per atom, 3.82 g/cm³", "Neighbours: Na has 8 O at 2.45 to 2.88 Å. Sc has 6 O (1 at 2.06, 3 at 2.10 and 2 at 2.12 Å) [ScO₆ octahedron, angles 83 to 94°]. Se1 and Se2 have 3 O at 1.69 to 1.70 Å [SeO₃ trigonal pyramid]. O1 has 1 Se at 1.70 Å, 1 Sc at 2.10 Å (Se–O–Sc 129°) and 2 Na at 2.88 Å. O2 has 1 Se at 1.69 Å and 1 Sc at 2.06 Å (Se–O–Sc 130°). O3 has 1 Se at 1.70 Å, 1 Sc at 2.12 Å (Se–O–Sc 131°) and 2 Na at 2.45 and 2.57 Å. O4 has 1 Se at 1.70 Å, 1 Sc at 2.10 Å (Se–O–Sc 134°) and 1 Na at 2.84 Å. The shortest Na–Sc distance is 3.50 Å and Na–Na 3.91 Å.", "Formation energy: −1.905 eV per atom, from bcc Na (space group Im-3m), hcp Sc (space group P6_3/mmc, ferromagnetic in r²SCAN+rVV10, unlike the real metal; the moments lower it by about 40 meV per atom), trigonal Se (space group P3_121) and O₂ molecules.", "Magnetism: no moments survive from a start with parallel spins.", "Band gap (r²SCAN+rVV10): 4.26 eV, indirect, from Γ to a point near k = (0, 0, 0.4). The least direct gap is 4.33 eV, at a point near k = (0, 0.11, 0). Here k is in the reciprocal axes of the conventional cell."]}, "run_times": {"this_calculation": ["The learned potential PET-MAD, first guess at the structure, which DFT may not use (40 atoms): 17 s on 4 vCPUs (AMD EPYC).", "r²SCAN+rVV10 single point, 2 runs (40 atoms): 12 s (105 k-points) and 21 s (24 k-points, spin-polarised) on 16 vCPUs (AMD EPYC).", "r²SCAN+rVV10 relaxation (40 atoms, 24 k-points, 8 steps): 19 s on 16 vCPUs (AMD EPYC).", "r²SCAN+rVV10 single point with band energies, 3 runs (40 atoms, 24 k-points): from 7 s (bands at 6 k-points) to 24 s (bands at 59 k-points) on 16 vCPUs (AMD EPYC), summing to 48 s.", "Together these used 28 vCPU-minutes."]}}